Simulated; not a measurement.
{"formula": "ScZr3O", "space_group": "Pm-3m", "property": "relaxed structure and formation energy", "method": {"name": "r²SCAN", "program": "dft", "known_error": "On compounds other than oxides and halides in our tests, it missed measured formation enthalpies by 0.06 eV per atom and volumes by 1.6% on average. Its competing phases and elements may have used one too. Put on one zero, their energies agreed within 0.13 meV per atom in nine of ten, but about one magnetic run in fifty ended in another state."}, "notes": ["A learned potential took the relaxation's first steps, and DFT finished it. No distortion of lower symmetry was looked for, except any that an order of spins or orbitals brings, so the crystal may be unstable against one.", "The hull is built from a list of measured and predicted phases of these elements, in the same method. Most of those were relaxed by a learned potential and then loosely by DFT, which in a few left the potential's cell as it was.", "In our tests the cohesive energies of 22 transition metals missed by 0.4 eV per atom on average, and a compound carries its elements' errors in proportion.", "The states at the Fermi level are averaged over about 0.1 eV.", "The formation energy is relative to hcp Sc (ferromagnetic in r²SCAN, unlike the real metal; the moments lower it by about 40 meV per atom), ω-Zr (lower in r²SCAN than its usual form) and O₂ molecules.", "Our list of phases has no other structure of this formula, so none was compared."], "structure": {"cell": {"a": 4.55}, "sites": [["Sc", "1a", 0, 0, 0], ["Zr", "3c", 0, 0.5, 0.5], ["O", "1b", 0.5, 0.5, 0.5]], "relaxed_in": "r²SCAN", "before_relaxation": {"source": "a calculated one from the Alexandria database", "space_group": "Pm-3m", "cell": {"a": 4.569}, "sites": [["Sc", "1a", 0, 0, 0], ["Zr", "3c", 0, 0.5, 0.5], ["O", "1b", 0.5, 0.5, 0.5]]}}, "values": {"formation_energy_eV_per_atom": -1.151, "energy_above_hull_meV_per_atom": 147, "cohesive_energy_eV_per_atom": 5.94, "band_gap_eV": 0.0, "states_at_fermi_level_per_eV_per_atom": 1.02, "unenhanced_sommerfeld_coefficient_mJ_per_K2_per_mol_of_atoms": 2.41, "density_g_per_cm3": 5.9, "volume_Å3_per_atom": 18.84, "magnetic_order": "none", "dimensions_of_bonding": 3, "is_polar": false, "nearest_neighbours_Å": {"Zr–O": 2.27, "Sc–Zr": 3.22}, "neighbours": {"Sc": "12 Zr at 3.22 Å [cuboctahedron]", "Zr": "2 O at 2.27 Å (180° apart), 4 Sc at 3.22 Å and 8 Zr at 3.22 Å", "O": "6 Zr at 2.27 Å [OZr₆ octahedron]"}, "lowest_mixture_of_other_formulas": [{"formula": "ScZr8", "space_group": "P6/mmm", "share_of_atoms": 0.6, "formation_energy_eV_per_atom": -0.02, "structure_is_by_analogy": true}, {"formula": "Sc2O3", "space_group": "Ia-3", "share_of_atoms": 0.333, "formation_energy_eV_per_atom": -3.857, "structure_is_from": "the Materials Project"}, {"formula": "Zr", "share_of_atoms": 0.067}], "energy_above_that_mixture_meV_per_atom": 147}, "notes_on_the_results": {"notes": ["No lower state came from starting with parallel or opposed spins."]}, "run_times": {"relaxation_and_ground_state": ["The learned potential PET-MAD, first guess at the structure, which DFT may not use (5 atoms): 11 s on 4 vCPUs (AMD EPYC).", "r²SCAN single point, 15 runs: from 3 s (5 atoms, 5×5×5 k-mesh, spin-polarised) to 27 s (10 atoms, 216 k-points, spin-polarised, light settings) on 4 vCPUs, summing to 2.9 min.", "r²SCAN relaxation (5 atoms, 500 k-points, 4 steps): 12 s on 4 vCPUs (Intel Xeon Platinum 8124M).", "r²SCAN single point with band energies (5 atoms, 500 k-points, bands at 91 k-points): 13 s on 4 vCPUs (Intel Xeon).", "Together these used 14 vCPU-minutes."]}}